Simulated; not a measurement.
{"formula": "LaFe4Sb12", "space_group": "Im-3", "property": "relaxed structure and formation energy", "method": {"name": "r²SCAN", "program": "dft", "known_error": "On magnetic metals in our tests, it missed measured formation enthalpies by 0.08 eV per atom and volumes by 2% on average. Its competing phases and elements may have used one too. Put on one zero, their energies agreed within 0.13 meV per atom in nine of ten, but about one magnetic run in fifty ended in another state."}, "notes": ["A learned potential took the relaxation's first steps, and DFT finished it. No distortion of lower symmetry was looked for, except any that an order of spins or orbitals brings, so the crystal may be unstable against one.", "The values with spin–orbit coupling rest on a further run, with no atom moved and the spins started along c. All the others leave it out.", "The hull is built from a list of measured and predicted phases of these elements, in the same method. Most of those were relaxed by a learned potential and then loosely by DFT, which in a few left the potential's cell as it was.", "In our tests the cohesive energies of 22 transition metals missed by 0.4 eV per atom on average, and a compound carries its elements' errors in proportion.", "The states at the Fermi level are averaged over about 0.1 eV.", "The formation energy is relative to double hcp La, ferromagnetic bcc Fe and rhombohedral Sb.", "Our list of phases has no other structure of this formula, so none was compared.", "r²SCAN puts the magnetic metals Cr, Fe and Co too low in energy beside many of their compounds, so one that has been made can seem unstable, most of all where that element is among its competing phases. In our tests, the formation energies of CoSb, Co₂P, Zr₂Co, HfCo₂, FeGe, FeSi and Cr₃Si lay about 0.1 to 0.2 eV per atom above measured ones, but those of Pt's alloys with Cr or Fe (CrPt₃, FePt, FePt₃ and Fe₃Pt) lay about as far below.", "r²SCAN can give a metal moments that are too large, or that the real one lacks, and can choose the wrong order."], "values": {"formation_energy_eV_per_atom": -0.139, "energy_above_hull_meV_per_atom": 46, "cohesive_energy_eV_per_atom": 3.26, "band_gap_eV": 0.0, "states_at_fermi_level_per_eV_per_atom": 0.23, "unenhanced_sommerfeld_coefficient_mJ_per_K2_per_mol_of_atoms": 0.55, "density_g_per_cm3": 7.84, "volume_Å3_per_atom": 22.7, "magnetic_order": "antiferromagnetic", "kind_of_order_is_decided_in_this_method": true, "net_moment_μB_per_formula_unit": 0.0, "formation_energy_with_spin_orbit_eV_per_atom": -0.136, "band_gap_with_spin_orbit_eV": 0.0, "states_at_fermi_level_with_spin_orbit_per_eV_per_atom": 0.24, "dimensions_of_bonding": 3, "is_polar": false, "nearest_neighbours_Å": {"Fe–Sb": 2.56, "La–Sb": 3.42}, "neighbours": {"La": "12 Sb at 3.42 Å [distorted icosahedron]", "Fe": "6 Sb at 2.56 Å [octahedron, angles 85 to 95°]", "Sb": "2 Fe at 2.56 Å (127° apart), 2 Sb at 2.96 and 3.00 Å and 1 La at 3.42 Å"}, "shortest_distances_of_other_pairs_Å": {"La–Fe": 3.97}, "lowest_mixture_of_other_formulas": [{"formula": "Sb", "share_of_atoms": 0.559}, {"formula": "Fe", "share_of_atoms": 0.235}, {"formula": "La2Sb5", "space_group": "P2_1/m", "share_of_atoms": 0.206, "formation_energy_eV_per_atom": -0.896, "structure_is_by_analogy": true}], "energy_above_that_mixture_meV_per_atom": 46}, "measured": ["Measurements find no magnetic order (quoted by a paper on the web site ir.library.osaka-u.ac.jp).", "The measured isotropic Young's modulus is 141 GPa, by ultrasound and nanoindentation, on a dense polycrystal (Recknagel et al., Science and Technology of Advanced Materials, 2007).", "The measured Debye temperature is 314 K, from the low-temperature heat capacity, on a polycrystal (Matsuhira et al., Journal of the Physical Society of Japan, 2009).", "The measured Sommerfeld coefficient is 122 mJ/K² per mole of formula units, at low temperatures, by thermal-relaxation calorimetry, on a polycrystal (Matsuhira et al., Journal of the Physical Society of Japan, 2009).", "The measured isomer shift of its Fe atoms is 0.391 mm/s, against α-iron at room temperature, at 295 K, by Mössbauer spectroscopy (Long et al., Physical Review B, 1999).", "The measured quadrupole splitting of its Fe atoms is 0.382 mm/s, at 295 K, by Mössbauer spectroscopy (Long et al., Physical Review B, 1999).", "Measured: Sommerfeld coefficient 7.18 mJ/(K² mol of atoms) (at low temperatures, by thermal-relaxation calorimetry, on a polycrystal)."], "structure": {"cell": {"a": 9.173}, "sites": [["La", "2a", 0, 0, 0], ["Fe", "8c", 0.25, 0.25, 0.25], ["Sb", "24g", 0, 0.1614, 0.3364]], "relaxed_in": "r²SCAN", "before_relaxation": {"source": "a calculated one from the Materials Project", "space_group": "Im-3", "cell": {"a": 9.139}, "sites": [["La", "2a", 0, 0, 0], ["Fe", "8c", 0.25, 0.25, 0.25], ["Sb", "24g", 0, 0.1626, 0.3357]]}}, "notes_on_the_results": {"notes": ["The relaxed crystal is itself among the listed phases, one from the Materials Project, and the Materials Project or the COD lists a sample in its space group."]}, "run_times": {"relaxation_and_ground_state": ["r²SCAN single point, 6 runs (17 atoms): from 12 s (5×5×5 k-mesh, light settings) to 23 s (108 k-points, spin-polarised, light settings) on 4 vCPUs (AMD EPYC), summing to 1.7 min.", "r²SCAN single point, 11 runs (spin-polarised): from 9 s (17 atoms, 5×5×5 k-mesh, light settings) to 28 s (34 atoms, 128 k-points) on 16 vCPUs (AMD EPYC), summing to 3.6 min.", "r²SCAN relaxation, 4 runs (spin-polarised): from 12 s (17 atoms, 5×5×5 k-mesh, 4 steps) to 45 s (34 atoms, 54 k-points, 6 steps) on 16 vCPUs (AMD EPYC), summing to 89 s.", "r²SCAN single point (17 atoms, 5×5×5 k-mesh, spin-polarised, light settings): 31 s on 16 vCPUs (AMD EPYC).", "r²SCAN single point with band energies (34 atoms, 128 k-points, bands at 32 k-points, spin-polarised): 65 s on 16 vCPUs (AMD EPYC).", "r²SCAN single point with density of states (34 atoms, 32 k-points, 256-point k-mesh for the density of states, spin-polarised): 29 s on 16 vCPUs (AMD EPYC).", "r²SCAN+SOC single point with density of states (34 atoms, 32 k-points, 256-point k-mesh for the density of states): 48 min on 16 vCPUs (AMD EPYC).", "Together these used 15 vCPU-hours."]}}